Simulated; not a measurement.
{"formula": "CsSbBrF3", "space_group": "P-1", "property": "band gap under pressure", "method": {"name": "r²SCAN, from cells of slightly less and more volume with the shape and atoms relaxed, at 0 K", "program": "dft", "known_error": "In our tests of r²SCAN on nine mostly stiff crystals without moments, the gap's dE/d ln V was on average 1.0 eV from the measured one and its dE/dP 7 meV per GPa, though a soft crystal's error per GPa can be many times that."}, "notes": ["The slopes leave out spin–orbit coupling, which can change them.", "The remaining notes are on the crystal's structure and ground state.", "The gap of a halide in r²SCAN is typically 25 to 35% too narrow, by our tests."], "caution": "Some of these results are doubtful; see the notes after them.", "values": {"gap_slope_with_pressure_meV_per_GPa": -9.6, "gap_slope_with_log_volume_eV": 0.14, "least_direct_gap_slope_with_log_volume_eV": -0.15, "hydrostatic_bulk_modulus_GPa": 14.9}, "structure": {"cell": {"a": 4.614, "b": 8.044, "c": 9.257, "alpha": 111.65, "beta": 99.09, "gamma": 103.37}, "sites": [["Cs", "2i", 0.0094, 0.1801, 0.3453], ["Sb", "2i", 0.3217, 0.6484, 0.203], ["Br", "2i", 0.4441, 0.268, 0.0631], ["F", "2i", 0.2302, 0.2774, 0.7118], ["F", "2i", 0.3097, 0.6164, 0.4043], ["F", "2i", 0.3895, 0.9197, 0.3184]], "relaxed_in": "r²SCAN", "starting_structure": "a calculated one from the Open Quantum Materials Database"}, "ground_state": {"method": "r²SCAN", "program": "dft", "energy_above_hull_meV_per_atom": 0, "band_gap_eV": 4.31, "band_gap_with_spin_orbit_eV": 4.22, "magnetic_order": "none"}, "notes_on_the_results": {"notes": ["With 2% less and more volume (steps of 0.02 in ln V), and the shape and atoms relaxed, the pressure changes by +0.32 and −0.28 GPa, which is a bulk modulus of 14.9 GPa. Each 1% of volume changes a by 0.47%, b by 0.36% and c by 0.20%, and the angles too.", "The r²SCAN gap changes by −4 meV when squeezed and by +1 meV when stretched, so dE/d ln V is 0.14 eV and dE/dP is −9.6 meV per GPa. The two sides differ, so that slope is rough.", "The least direct gap changes by +1 meV when squeezed and by −5 meV when stretched, so its dE/d ln V is −0.15 eV and its dE/dP is 9.9 meV per GPa. The two sides differ, so that slope is rough.", "A slope of under 1 eV in the volume is within the method's error, so even its sign is unsure."]}, "run_times": {"this_property": ["r²SCAN relaxation in a fixed cell, 11 runs (12 atoms, 160 k-points): from 18 s (3 steps) to 43 s (6 steps) on 16 vCPUs (Intel Xeon), summing to 5.7 min.", "r²SCAN single point with band energies, 3 runs (12 atoms, bands at 68 k-points): from 8 s to 9 s (both of those: 45 k-points) on 16 vCPUs (Intel Xeon), summing to 25 s.", "Together these used 98 vCPU-minutes."]}}